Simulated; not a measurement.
{"formula": "As2SeS2", "space_group": "P2_1/c", "property": "band gap under pressure", "method": {"name": "r²SCAN+rVV10, from cells of slightly less and more volume with the shape and atoms relaxed, at 0 K", "program": "dft", "known_error": "In our tests of r²SCAN on nine mostly stiff crystals without moments, the gap's dE/d ln V was on average 1.0 eV from the measured one and its dE/dP 7 meV per GPa, though a soft crystal's error per GPa can be many times that."}, "notes": ["Its molecules, chains or layers are only weakly bound to one another, so the modulus, and any slope per GPa, is rough.", "The remaining notes are on the crystal's structure and ground state.", "The gap in r²SCAN+rVV10 is typically 20 to 30% too narrow, by our tests."], "caution": "The crystal's structure or ground state is in some doubt; see the notes after the results.", "values": {"gap_slope_with_pressure_meV_per_GPa": -88.5, "gap_slope_with_log_volume_eV": 1.42, "least_direct_gap_slope_with_log_volume_eV": 1.53, "hydrostatic_bulk_modulus_GPa": 16.1}, "structure": {"cell": {"a": 4.483, "b": 9.459, "c": 11.922, "beta": 107.48}, "sites": [["As", "4e", 0.053, 0.1288, 0.2786], ["As", "4e", 0.288, 0.673, 0.9832], ["Se", "4e", 0.1803, 0.0825, 0.6633], ["S", "4e", 0.0603, 0.7044, 0.5987], ["S", "4e", 0.3688, 0.6313, 0.3831]], "relaxed_in": "r²SCAN+rVV10", "starting_structure": "a calculated one from the Materials Project"}, "ground_state": {"method": "r²SCAN+rVV10", "program": "dft", "energy_above_hull_meV_per_atom": 20, "band_gap_eV": 1.23, "magnetic_order": "none"}, "notes_on_the_results": {"notes": ["With 2% less and more volume (steps of 0.02 in ln V), and the shape and atoms relaxed, the pressure changes by +0.35 and −0.30 GPa, which is a bulk modulus of 16.1 GPa. Each 1% of volume changes a by 0.72%, b by 0.28% and c by −0.02%, and the angles too.", "The r²SCAN+rVV10 gap changes by −26 meV when squeezed and by +31 meV when stretched, so dE/d ln V is 1.42 eV and dE/dP is −88.5 meV per GPa.", "The least direct gap changes by −30 meV when squeezed and by +32 meV when stretched, so its dE/d ln V is 1.53 eV and its dE/dP is −95.0 meV per GPa.", "The remaining notes are on the crystal's structure and ground state.", "The crystal's relaxation moved far from the starting structure.", "The crystal lies 20 meV per atom above another structure of this formula, one from our own calculations in space group P2_1/c too but with its atoms arranged differently."]}, "run_times": {"this_property": ["r²SCAN+rVV10 relaxation in a fixed cell, 7 runs (20 atoms, 84 k-points): from 17 s (1 step) to 75 s (6 steps) on 16 vCPUs (AMD EPYC), summing to 4.9 min.", "r²SCAN+rVV10 single point with band energies, 3 runs (20 atoms, 20 k-points, bands at 28 k-points): 11 to 15 s each on 16 vCPUs (AMD EPYC), summing to 38 s.", "Together these used 88 vCPU-minutes."]}}